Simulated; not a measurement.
{"material": "amorphous SiO₂/largely crystalline HfO₂ with an oxide layer of 50% Ce and 50% Gd", "family": "dipole layers between amorphous silica and largely crystalline hafnia", "design": {"dopant": "Ce", "codopant": "Gd", "share": 50}, "added_cations_1e14_per_cm2": {"Ce": 3.63, "Gd": 3.63}, "method": "Learned potentials made this structure. NEP89 quenched the two films, and PET-MAD relaxed them, and then, with every mass set to 25 u, melted the middle of the stack at 5000 K, held it at 3200 K for 4.5 ps, cooled it to 1400 K in 9 ps and then to 100 K, and relaxed it. r²SCAN in VASP at 420 eV (PAW, Γ point, dipole correction) then relaxed it for up to 12 steps, towards 0.12 eV/Å. Atoms tagged 0 stayed where the potentials put them, and those tagged 2 moved as one body. A threshold shift is the vacuum step of a blank, which is the same stack with a layer of HfO₂, less this stack's. The learned potential is poor for open 4f shells, so it melted Y in place of Gd, and only the DFT relaxation tells the two apart. There Gd is trivalent, with its 4f electrons held in the core, so their levels are left out of the gap. Our DFT code has no PAW file of Eu, Gd or Yb with 4f in the core, so VASP calculated these cells. The undoped ones are our DFT code's.", "check_against_measurements": "This method missed its check: for six elements, differences between mean shifts were 0.32 V off, where 0.25 was allowed and predicting no change gives 0.44. That supports a large change's direction, and not its size. The other quantities are unchecked. No measured shift was compared for Ce. Measured with Gd alone, in other stacks: about −0.35 V from a cap of unknown dose, though +0.11 V without the gate's silicon overlayer (Caraveo-Frescas et al., Applied Physics Letters, 2012).", "limits": "There is no silicon channel, gate metal or fixed charge, and the layer was put at the interface by hand. The potentials have no explicit long-range electrostatics. PET-MAD's energies favour large dipoles more than r²SCAN's do, so it probably exaggerates differences between layers. The slab's free faces can set its gap. The melt's height is fixed by an assumed volume for each oxide, which the added thickness mostly repeats.", "note": "This is one small glass. Its step scatters from glass to glass by 0.6 to 1.2 V, depending on the layer, so only the mean of many is a prediction. A state's shares are of its weight inside VASP's PAW spheres, and another division would give other shares.", "zero_of_the_shifts": "The blank only adds HfO₂ to HfO₂, which should shift nothing, yet its vacuum step lies 0.26 ± 0.05 V from that of the stack with no layer, for an unknown cause. So the zero of these shifts is unsure by about that much, and those from the blank were mostly more negative than the measured ones.", "threshold_shift_of_all_cells_V": {"mean": -0.372, "standard_error": 0.061, "cells": 125, "mean_from_the_stack_with_no_layer": -0.116}, "r2SCAN": {"vacuum_step_hafnia_less_silica_eV": -0.957, "slab_gap_eV": 1.637, "highest_filled_state_shares": {"O": 0.82, "Si": 0.0, "Hf": 0.03, "Gd": 0.02, "Ce": 0.12}, "lowest_empty_state_shares": {"O": 0.01, "Si": 0.0, "Hf": 0.0, "Gd": 0.0, "Ce": 0.98}, "threshold_shift_V": -0.567, "largest_force_left_eV_per_angstrom": 0.146, "dopants": {"Ce": {"effective_coordination_number": 5.22, "oxygen_bond_angstrom": 2.265, "share_of_its_oxygens_on_Si": 0.24, "share_of_its_oxygens_on_Hf": 0.57}, "Gd": {"effective_coordination_number": 5.65, "oxygen_bond_angstrom": 2.3, "share_of_its_oxygens_on_Si": 0.48, "share_of_its_oxygens_on_Hf": 0.52}}, "Si_O_Si_bridges": 42, "oxygens_on_one_Si": 12, "O_O_bonds": 0}, "structure_from_the_learned_potentials": {"cell_angstrom": [10.5, 10.5, 29.0], "elements": "O Si Si O O O Si O O O O Si O Si Si O Si Si O O O Si Si O O O O O O O O O Si O O O Si Si O O O Si O O O O Si O Si O Si O O O O Si O O Si Si O O Si Si O O Si O Si O O O Hf O O Hf O O Hf O O O Hf Hf Hf O O Hf O O Hf O O Hf O O O Hf O O O O O O Hf Hf O O O O O O O O O O O Hf Hf O O O O O O Hf Hf O O Hf O O Hf Hf Hf O O O O Hf O Hf Hf Hf O O O Gd Ce O O O Ce O O Ce O O O Gd Gd O Ce Gd O O", "tags": "1101111001111010111110111011011110010100000000110000011001111100100100001221221122211221221112221111111221112112122212211121221222112222211112211111111111111111111111", "positions_angstrom": [[1.672, 2.924, 9.693], [1.932, 8.24, 9.294], [0.545, 3.571, 8.749], [1.316, 4.462, 12.016], [10.026, 4.203, 9.858], [1.512, 5.455, 17.615], [4.902, 2.374, 11.707], [4.433, 6.752, 5.162], [5.133, 9.379, 5.658], [0.253, 9.956, 12.527], [4.835, 5.439, 9.432], [8.679, 4.922, 10.378], [1.0, 9.792, 15.898], [8.955, 9.348, 6.798], [8.06, 8.209, 11.597], [5.259, 4.156, 5.218], [6.958, 8.992, 14.239], [0.449, 8.437, 11.982], [8.03, 9.639, 15.286], [5.161, 1.728, 10.208], [8.658, 4.844, 11.975], [8.358, 6.497, 8.052], [4.128, 9.006, 11.014], [5.544, 9.77, 14.399], [1.26, 1.802, 11.98], [4.256, 7.725, 7.599], [8.833, 6.382, 9.592], [1.45, 7.537, 12.889], [6.817, 6.023, 7.976], [3.049, 9.269, 9.809], [9.529, 7.626, 12.208], [7.566, 9.244, 12.754], [5.822, 0.463, 9.418], [9.848, 2.943, 7.774], [9.446, 10.3, 8.012], [3.578, 9.474, 12.463], [4.066, 5.213, 5.596], [1.901, 3.157, 11.33], [5.896, 3.523, 7.628], [5.955, 1.586, 5.703], [10.474, 4.151, 5.485], [6.244, 3.152, 6.082], [1.408, 8.662, 7.835], [2.59, 8.597, 5.595], [10.284, 9.016, 5.873], [8.441, 7.936, 7.372], [5.05, 0.848, 14.413], [9.872, 0.834, 10.403], [6.064, 0.06, 6.316], [7.864, 3.404, 5.896], [1.165, 8.214, 6.302], [2.559, 4.74, 5.148], [1.379, 4.453, 7.651], [7.416, 0.75, 9.401], [5.994, 3.476, 12.196], [1.242, 4.994, 6.1], [0.971, 6.608, 6.131], [2.521, 6.705, 9.186], [10.382, 0.981, 11.937], [8.823, 10.477, 9.521], [5.474, 9.667, 10.357], [7.201, 4.324, 9.85], [9.262, 3.897, 6.56], [3.867, 6.323, 8.389], [4.201, 7.413, 11.359], [5.434, 0.229, 7.816], [4.122, 8.143, 6.001], [0.76, 8.307, 10.404], [6.134, 4.733, 8.689], [9.126, 5.378, 7.202], [7.634, 10.082, 6.159], [3.843, 5.244, 7.195], [2.109, 0.914, 16.422], [5.582, 7.743, 22.035], [5.581, 10.466, 21.842], [2.042, 2.357, 19.478], [9.081, 7.743, 22.034], [7.333, 5.257, 23.796], [2.045, 5.626, 19.526], [3.268, 7.647, 15.482], [9.084, 10.466, 21.842], [0.331, 2.816, 23.846], [9.081, 3.964, 23.423], [9.182, 4.189, 19.766], [9.204, 7.461, 19.44], [3.83, 5.257, 23.797], [9.08, 2.492, 22.034], [3.39, 7.746, 13.51], [3.831, 8.065, 23.849], [7.331, 2.815, 23.852], [9.233, 0.196, 19.656], [0.754, 3.937, 19.814], [0.32, 1.37, 20.216], [9.083, 9.213, 23.425], [0.332, 8.065, 23.848], [0.332, 0.008, 23.799], [7.397, 1.095, 20.192], [5.378, 4.218, 19.749], [5.394, 5.58, 18.316], [3.729, 1.284, 20.261], [4.462, 9.198, 19.597], [8.942, 0.369, 17.664], [3.33, 3.942, 19.73], [0.33, 5.258, 23.797], [2.082, 3.963, 23.423], [7.732, 9.199, 17.29], [6.27, 0.178, 17.714], [5.486, 2.473, 18.678], [7.331, 0.006, 23.799], [2.177, 0.257, 18.421], [6.601, 4.528, 15.609], [9.083, 5.217, 21.839], [7.277, 3.836, 20.1], [2.082, 10.466, 21.842], [5.582, 5.217, 21.84], [5.582, 2.492, 22.036], [2.17, 7.741, 18.667], [5.582, 3.964, 23.424], [7.331, 6.628, 22.323], [7.866, 9.099, 19.38], [6.767, 7.458, 14.656], [9.151, 3.082, 18.065], [2.082, 2.492, 22.034], [8.61, 2.172, 15.643], [3.832, 2.816, 23.849], [3.831, 1.377, 22.325], [5.554, 7.431, 19.347], [7.332, 8.065, 23.85], [2.081, 5.217, 21.84], [2.082, 9.213, 23.424], [1.883, 2.646, 17.551], [0.353, 6.545, 20.288], [0.331, 6.627, 22.322], [5.582, 9.214, 23.425], [0.33, 1.377, 22.324], [2.081, 7.744, 22.032], [3.831, 0.007, 23.8], [3.916, 6.501, 20.232], [3.517, 3.206, 11.538], [2.201, 9.369, 19.762], [9.403, 4.293, 14.542], [7.331, 1.378, 22.325], [3.831, 6.628, 22.322], [5.51, 0.519, 19.572], [6.207, 1.823, 14.979], [0.1, 9.167, 19.829], [6.175, 7.863, 17.462], [10.457, 5.592, 13.168], [7.277, 2.196, 17.271], [7.011, 7.05, 11.43], [0.575, 6.085, 15.26], [8.504, 9.083, 10.296], [5.511, 6.185, 15.907], [9.399, 8.024, 17.498], [4.795, 1.259, 12.853], [1.235, 7.482, 16.581], [4.531, 6.112, 13.682], [3.733, 0.895, 15.334], [0.802, 1.988, 15.39], [0.167, 3.879, 16.512], [9.825, 0.47, 14.97], [7.263, 6.804, 20.23], [7.764, 3.274, 13.905], [5.469, 5.669, 11.777], [9.062, 5.671, 18.579], [9.284, 1.506, 12.988]]}, "structure_after_r2SCAN": {"cell_angstrom": [10.5, 10.5, 29.0], "elements": "O Si Si O O O Si O O O O Si O Si Si O Si Si O O O Si Si O O O O O O O O O Si O O O Si Si O O O Si O O O O Si O Si O Si O O O O Si O O Si Si O O Si Si O O Si O Si O O O Hf O O Hf O O Hf O O O Hf Hf Hf O O Hf O O Hf O O Hf O O O Hf O O O O O O Hf Hf O O O O O O O O O O O Hf Hf O O O O O O Hf Hf O O Hf O O Hf Hf Hf O O O O Hf O Hf Hf Hf O O O Gd Ce O O O Ce O O Ce O O O Gd Gd O Ce Gd O O", "tags": "1101111001111010111110111011011110010100000000110000011001111100100100001221221122211221221112221111111221112112122212211121221222112222211112211111111111111111111111", "positions_angstrom": [[1.682, 2.911, 9.673], [1.966, 8.269, 9.283], [0.545, 3.571, 8.749], [1.369, 4.516, 11.933], [10.028, 4.173, 9.872], [1.728, 5.466, 17.388], [4.944, 2.428, 11.608], [4.433, 6.752, 5.162], [5.133, 9.379, 5.658], [0.2, 10.026, 12.525], [4.844, 5.456, 9.441], [8.682, 4.922, 10.351], [1.07, 9.793, 15.684], [8.955, 9.348, 6.798], [8.106, 8.223, 11.464], [5.259, 4.156, 5.218], [6.883, 8.866, 14.01], [0.483, 8.521, 11.993], [7.944, 9.462, 15.089], [5.198, 1.882, 10.075], [8.621, 4.867, 11.95], [8.358, 6.497, 8.052], [4.109, 9.172, 10.991], [5.437, 9.627, 14.168], [1.227, 1.86, 11.987], [4.256, 7.725, 7.599], [8.899, 6.372, 9.567], [1.483, 7.667, 12.944], [6.817, 6.023, 7.976], [3.122, 9.296, 9.7], [9.559, 7.686, 12.147], [7.524, 9.26, 12.576], [5.841, 0.557, 9.383], [9.848, 2.943, 7.774], [9.446, 10.3, 8.012], [3.361, 9.652, 12.344], [4.066, 5.213, 5.596], [1.914, 3.168, 11.3], [5.896, 3.523, 7.628], [5.955, 1.586, 5.703], [10.474, 4.151, 5.485], [6.244, 3.152, 6.082], [1.408, 8.662, 7.835], [2.59, 8.597, 5.595], [10.284, 9.016, 5.873], [8.441, 7.936, 7.372], [5.13, 0.781, 14.208], [9.873, 0.896, 10.384], [6.064, 0.06, 6.316], [7.864, 3.404, 5.896], [1.165, 8.214, 6.302], [2.559, 4.74, 5.148], [1.379, 4.453, 7.651], [7.437, 0.815, 9.368], [5.995, 3.544, 12.14], [1.242, 4.994, 6.1], [0.971, 6.608, 6.131], [2.543, 6.722, 9.218], [10.352, 1.042, 11.927], [8.838, 10.535, 9.493], [5.472, 9.83, 10.389], [7.236, 4.306, 9.803], [9.262, 3.897, 6.56], [3.867, 6.323, 8.389], [4.317, 7.615, 11.461], [5.434, 0.229, 7.816], [4.122, 8.143, 6.001], [0.841, 8.384, 10.431], [6.134, 4.733, 8.689], [9.126, 5.378, 7.202], [7.634, 10.082, 6.159], [3.843, 5.244, 7.195], [2.17, 0.937, 16.151], [5.661, 7.715, 21.744], [5.66, 10.438, 21.55], [2.13, 2.354, 19.2], [9.161, 7.714, 21.742], [7.413, 5.229, 23.505], [2.144, 5.626, 19.29], [3.38, 7.732, 15.444], [9.163, 10.438, 21.551], [0.41, 2.788, 23.555], [9.161, 3.936, 23.132], [9.289, 4.201, 19.533], [9.28, 7.433, 19.136], [3.91, 5.229, 23.505], [9.159, 2.464, 21.742], [3.431, 7.941, 13.468], [3.91, 8.037, 23.557], [7.41, 2.787, 23.56], [9.314, 0.22, 19.35], [0.854, 3.923, 19.512], [0.451, 1.297, 19.953], [9.162, 9.185, 23.134], [0.411, 8.037, 23.557], [0.412, -0.02, 23.508], [7.472, 1.088, 19.906], [5.414, 4.267, 19.519], [5.424, 5.57, 18.03], [3.75, 1.204, 19.994], [4.541, 9.168, 19.341], [9.009, 0.295, 17.346], [3.414, 3.91, 19.487], [0.41, 5.23, 23.505], [2.162, 3.935, 23.132], [7.718, 9.181, 17.09], [6.33, 0.18, 17.522], [5.48, 2.448, 18.5], [7.411, -0.022, 23.507], [2.238, 0.235, 18.11], [6.495, 4.472, 15.358], [9.163, 5.189, 21.548], [7.338, 3.843, 19.598], [2.162, 10.438, 21.55], [5.662, 5.189, 21.549], [5.662, 2.464, 21.745], [2.254, 7.739, 18.535], [5.662, 3.936, 23.132], [7.41, 6.6, 22.032], [7.946, 9.08, 19.143], [6.634, 7.296, 14.24], [9.338, 2.85, 18.068], [2.162, 2.463, 21.742], [8.65, 2.325, 15.627], [3.911, 2.788, 23.558], [3.911, 1.349, 22.033], [5.622, 7.433, 19.086], [7.412, 8.037, 23.559], [2.16, 5.189, 21.549], [2.161, 9.185, 23.133], [2.053, 2.659, 17.285], [0.394, 6.498, 20.006], [0.41, 6.599, 22.031], [5.662, 9.185, 23.134], [0.41, 1.349, 22.032], [2.16, 7.715, 21.741], [3.911, -0.021, 23.508], [4.055, 6.424, 19.966], [3.518, 3.176, 11.537], [2.241, 9.435, 19.522], [9.44, 4.331, 14.45], [7.41, 1.349, 22.034], [3.91, 6.6, 22.031], [5.558, 0.494, 19.345], [6.374, 1.622, 14.795], [0.147, 9.152, 19.5], [6.188, 7.845, 17.197], [10.494, 5.651, 13.084], [7.311, 2.275, 17.216], [7.078, 7.061, 11.223], [0.612, 6.12, 15.171], [8.555, 9.107, 10.191], [5.361, 6.146, 15.709], [9.412, 8.012, 17.236], [4.964, 1.21, 12.647], [1.306, 7.542, 16.446], [4.304, 6.11, 13.637], [3.789, 0.945, 15.072], [0.787, 1.975, 15.23], [0.221, 3.903, 16.4], [9.744, 0.448, 14.971], [7.347, 6.754, 19.927], [7.788, 3.295, 13.791], [5.522, 5.774, 11.837], [9.244, 5.6, 18.229], [9.213, 1.561, 12.943]]}, "run_times": ["melt and quench of 2 cells with the learned potential PET-MAD, 64 runs (166 atoms): 2,301 to 6,951 s each on 4 vCPUs (AMD EPYC, Intel Xeon).", "r²SCAN relaxation in VASP, 128 runs (166 atoms): 1,410 to 22,341 s each on 16 vCPUs (AMD EPYC, Intel Xeon).", "HSE06 single point in VASP, 4 runs (166 atoms): 1,555 to 2,785 s each on 16 vCPUs (AMD EPYC, Intel Xeon)."]}